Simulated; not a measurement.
{"material": "amorphous SiO₂/largely crystalline HfO₂ with an oxide layer of 50% Ce and 50% Nb", "family": "dipole layers between amorphous silica and largely crystalline hafnia", "design": {"dopant": "Nb", "codopant": "Ce", "share": 50}, "added_cations_1e14_per_cm2": {"Ce": 3.63, "Nb": 3.63}, "method": "Learned potentials made this structure. NEP89 quenched the two films, and PET-MAD relaxed them, and then, with every mass set to 25 u, melted the middle of the stack at 5000 K, held it at 3200 K for 4.5 ps, cooled it to 1400 K in 9 ps and then to 100 K, and relaxed it. r²SCAN at 500 eV (PAW, Γ point, dipole correction) then relaxed it for up to 12 steps, towards 0.12 eV/Å. Atoms tagged 0 stayed where the potentials put them, and those tagged 2 moved as one body. The undoped stacks' and crystalline oxides' values were calculated beforehand in the DFT code, with the same PAW files. A threshold shift is the vacuum step of a blank, which is the same stack with a layer of HfO₂, less this stack's.", "check_against_measurements": "This method missed its check: for six elements, differences between mean shifts were 0.32 V off, where 0.25 was allowed and predicting no change gives 0.44. That supports a large change's direction, and not its size. The other quantities are unchecked. No measured shift was compared for Ce. No measured shift was compared for Nb.", "limits": "There is no silicon channel, gate metal or fixed charge, and the layer was put at the interface by hand. The potentials have no explicit long-range electrostatics. PET-MAD's energies favour large dipoles more than r²SCAN's do, so it probably exaggerates differences between layers. The slab's free faces can set its gap. The melt's height is fixed by an assumed volume for each oxide, which the added thickness mostly repeats.", "note": "This is one small glass. Its step scatters from glass to glass by 0.6 to 1.2 V, depending on the layer, so only the mean of many is a prediction. A state's shares are as the DFT code divides it among the atoms, and another division would give other shares.", "zero_of_the_shifts": "The blank only adds HfO₂ to HfO₂, which should shift nothing, yet its vacuum step lies 0.26 ± 0.05 V from that of the stack with no layer, for an unknown cause. So the zero of these shifts is unsure by about that much, and those from the blank were mostly more negative than the measured ones.", "threshold_shift_of_all_cells_V": {"mean": -0.477, "standard_error": 0.052, "cells": 123, "mean_from_the_stack_with_no_layer": -0.204}, "r2SCAN": {"vacuum_step_hafnia_less_silica_eV": -2.474, "slab_gap_eV": 1.278, "highest_filled_state_shares": {"O": 0.95, "Si": 0.03, "Hf": 0.0, "Nb": 0.0, "Ce": 0.01}, "lowest_empty_state_shares": {"O": 0.05, "Si": 0.0, "Hf": 0.0, "Nb": 0.0, "Ce": 0.95}, "threshold_shift_V": 1.498, "largest_force_left_eV_per_angstrom": 0.102, "dopants": {"Ce": {"effective_coordination_number": 4.99, "oxygen_bond_angstrom": 2.228, "share_of_its_oxygens_on_Si": 0.2, "share_of_its_oxygens_on_Hf": 0.65}, "Nb": {"effective_coordination_number": 4.46, "oxygen_bond_angstrom": 1.919, "share_of_its_oxygens_on_Si": 0.19, "share_of_its_oxygens_on_Hf": 0.44}}, "Si_O_Si_bridges": 44, "oxygens_on_one_Si": 8, "O_O_bonds": 0}, "structure_from_the_learned_potentials": {"cell_angstrom": [10.5, 10.5, 30.0], "elements": "O O O O O O Si O Si Si Si O O O O O Si Si Si O O O O O O Si Si Si O O O Si O O O O Si O O O O Si O O O O Si Si O O Si Si O O Si O O O O O Si Si Si Si O O O Si O O O Si O O Hf O O Hf O Hf O O O Hf O Hf O O O O Hf O Hf Hf Hf Hf O O O O O O Hf O O O Hf O Hf O O O O Hf O O Hf Hf O O O Hf O O Hf O Hf O O O Hf Hf O O O Hf Hf O O O O Hf O O O O O O Nb O Ce O Ce O O O O O O O Ce O O Ce Nb Nb Nb O O O", "tags": "10111001101101000101001001100010000101111001000010001111001111100101010121112212222122111221211121121122211112112222121221122112211122122111222111111111111111111111111111", "positions_angstrom": [[8.125, 2.64, 10.034], [5.072, 6.774, 6.602], [4.32, 7.431, 9.931], [2.097, 8.198, 16.796], [6.825, 4.133, 14.424], [7.881, 7.636, 6.264], [1.552, 8.604, 6.607], [6.649, 8.29, 10.972], [4.29, 5.769, 9.807], [4.148, 9.952, 6.439], [7.992, 9.19, 10.806], [0.357, 8.424, 12.097], [2.979, 3.093, 6.509], [2.036, 1.882, 11.99], [3.766, 5.393, 8.331], [9.77, 1.144, 8.696], [4.413, 2.364, 6.74], [3.73, 10.084, 14.504], [8.202, 1.289, 9.1], [3.498, 4.918, 10.914], [1.189, 4.68, 8.091], [5.832, 3.13, 6.432], [3.46, 4.192, 13.573], [2.469, 7.542, 7.471], [9.342, 5.638, 5.543], [7.006, 5.017, 13.068], [3.551, 1.346, 11.878], [9.357, 4.074, 5.99], [6.7, 7.83, 8.456], [0.802, 9.751, 7.47], [0.897, 6.879, 9.927], [0.252, 5.694, 8.952], [4.373, 0.968, 5.892], [9.897, 6.681, 7.951], [2.63, 5.498, 6.008], [5.957, 5.739, 9.836], [3.447, 0.871, 8.893], [10.142, 2.839, 11.682], [0.774, 9.719, 9.956], [4.531, 2.627, 11.745], [8.166, 4.532, 12.031], [7.42, 2.819, 6.712], [1.883, 1.278, 8.71], [7.064, 6.642, 13.486], [0.444, 3.66, 5.902], [4.423, 2.023, 8.329], [1.805, 4.212, 6.634], [0.62, 0.262, 8.71], [9.972, 9.04, 14.495], [3.784, 10.035, 8.032], [9.432, 7.019, 6.411], [6.34, 7.835, 6.878], [3.99, 0.536, 13.209], [9.801, 4.779, 9.916], [5.97, 7.391, 9.829], [0.673, 2.751, 14.142], [8.34, 2.939, 5.304], [7.462, 1.465, 7.645], [9.055, 3.234, 15.999], [3.729, 0.555, 10.465], [4.231, 4.151, 12.173], [9.037, 3.716, 10.896], [9.983, 9.511, 12.96], [3.541, 6.37, 7.057], [8.438, 3.956, 7.388], [7.653, 10.495, 9.887], [2.795, 9.296, 5.734], [0.59, 2.023, 12.705], [5.598, 9.187, 6.314], [9.136, 8.279, 10.106], [0.24, 7.899, 5.868], [0.23, 8.268, 10.483], [7.718, 3.127, 22.678], [3.613, 3.141, 19.036], [2.16, 6.543, 20.661], [8.856, 3.077, 19.022], [7.717, 10.128, 22.678], [3.879, 1.373, 23.175], [5.605, 4.954, 12.3], [1.213, 6.622, 24.27], [7.761, 1.375, 24.635], [10.245, 6.624, 22.876], [10.244, 3.124, 22.878], [7.468, 3.106, 20.522], [2.508, 4.873, 24.646], [1.214, 3.122, 24.271], [3.622, 4.953, 20.956], [8.348, 9.504, 16.609], [2.832, 2.884, 16.21], [7.761, 4.875, 24.633], [6.468, 3.122, 24.265], [3.63, 8.256, 20.932], [9.131, 4.874, 23.163], [2.298, 3.016, 20.566], [4.852, 4.811, 19.154], [7.459, 10.193, 20.55], [0.067, 1.373, 24.691], [3.573, 1.345, 21.016], [6.175, 9.904, 18.648], [5.321, 1.372, 24.696], [6.317, 1.358, 20.496], [6.702, 9.696, 14.445], [1.214, 10.122, 24.271], [0.067, 4.874, 24.692], [2.467, 6.626, 22.689], [6.283, 4.852, 20.741], [10.209, 4.639, 19.364], [8.806, 4.985, 20.903], [3.781, 4.501, 15.497], [10.244, 10.122, 22.879], [1.107, 4.74, 20.852], [1.122, 8.408, 20.939], [4.992, 10.123, 22.883], [6.468, 6.622, 24.264], [2.508, 1.376, 24.647], [5.32, 8.372, 24.696], [4.879, 8.46, 19.324], [9.131, 1.373, 23.163], [0.565, 6.621, 19.332], [2.466, 3.127, 22.688], [7.718, 6.627, 22.678], [7.272, 6.626, 20.629], [3.025, 6.393, 18.731], [2.509, 8.375, 24.645], [3.88, 8.372, 23.173], [8.813, 8.348, 21.087], [10.129, 8.469, 19.55], [5.321, 4.873, 24.696], [7.76, 8.374, 24.632], [0.06, 5.138, 17.435], [2.269, 10.142, 20.553], [10.181, 1.301, 19.193], [0.066, 8.372, 24.693], [4.992, 3.123, 22.883], [8.087, 6.102, 16.179], [6.468, 10.122, 24.265], [9.132, 8.373, 23.162], [8.363, 7.067, 18.94], [8.829, 1.404, 21.011], [6.276, 8.476, 20.795], [4.992, 6.622, 22.881], [3.879, 4.872, 23.174], [2.466, 10.129, 22.689], [6.239, 3.289, 18.846], [4.588, 10.368, 15.892], [6.527, 1.523, 16.75], [0.038, 0.52, 12.908], [1.064, 1.32, 20.72], [5.81, 7.652, 14.527], [2.172, 10.199, 14.898], [7.272, 3.773, 16.503], [10.185, 7.879, 17.35], [0.755, 3.178, 16.201], [3.593, 10.058, 18.994], [4.278, 8.613, 13.973], [0.87, 9.998, 18.978], [0.048, 1.202, 17.147], [8.502, 9.594, 12.275], [2.15, 5.497, 16.04], [0.913, 3.053, 18.945], [4.926, 1.393, 18.672], [6.278, 8.092, 16.445], [4.82, 6.265, 15.02], [0.544, 9.777, 16.163], [6.581, 10.21, 16.156], [8.194, 7.597, 17.104], [1.509, 6.61, 17.416], [5.086, 4.6, 17.059], [5.749, 6.669, 19.052], [8.878, 10.125, 19.164]]}, "structure_after_r2SCAN": {"cell_angstrom": [10.5, 10.5, 30.0], "elements": "O O O O O O Si O Si Si Si O O O O O Si Si Si O O O O O O Si Si Si O O O Si O O O O Si O O O O Si O O O O Si Si O O Si Si O O Si O O O O O Si Si Si Si O O O Si O O O Si O O Hf O O Hf O Hf O O O Hf O Hf O O O O Hf O Hf Hf Hf Hf O O O O O O Hf O O O Hf O Hf O O O O Hf O O Hf Hf O O O Hf O O Hf O Hf O O O Hf Hf O O O Hf Hf O O O O Hf O O O O O O Nb O Ce O Ce O O O O O O O Ce O O Ce Nb Nb Nb O O O", "tags": "10111001101101000101001001100010000101111001000010001111001111100101010121112212222122111221211121121122211112112222121221122112211122122111222111111111111111111111111111", "positions_angstrom": [[8.166, 2.617, 10.062], [5.072, 6.774, 6.602], [4.371, 7.424, 9.975], [2.497, 7.908, 16.454], [6.646, 3.974, 14.425], [7.881, 7.636, 6.264], [1.552, 8.604, 6.607], [6.747, 8.243, 10.994], [4.341, 5.773, 9.778], [4.148, 9.952, 6.439], [8.068, 9.176, 10.788], [0.48, 8.367, 12.038], [2.979, 3.093, 6.509], [2.249, 1.783, 11.953], [3.766, 5.393, 8.331], [9.77, 1.144, 8.696], [4.413, 2.364, 6.74], [4.092, 9.993, 14.4], [8.202, 1.289, 9.1], [3.591, 4.879, 10.878], [1.189, 4.68, 8.091], [5.832, 3.13, 6.432], [3.677, 4.092, 13.476], [2.469, 7.542, 7.471], [9.342, 5.638, 5.543], [7.09, 4.831, 13.073], [3.771, 1.28, 11.823], [9.357, 4.074, 5.99], [6.7, 7.83, 8.456], [0.802, 9.751, 7.47], [0.956, 6.864, 9.887], [0.252, 5.694, 8.952], [4.373, 0.968, 5.892], [9.897, 6.681, 7.951], [2.63, 5.498, 6.008], [6.003, 5.732, 9.783], [3.447, 0.871, 8.893], [10.335, 2.726, 11.562], [0.802, 9.728, 9.954], [4.715, 2.573, 11.597], [8.331, 4.292, 12.176], [7.42, 2.819, 6.712], [1.883, 1.278, 8.71], [7.265, 6.439, 13.487], [0.444, 3.66, 5.902], [4.423, 2.023, 8.329], [1.805, 4.212, 6.634], [0.62, 0.262, 8.71], [10.197, 8.921, 14.412], [3.784, 10.035, 8.032], [9.432, 7.019, 6.411], [6.34, 7.835, 6.878], [4.318, 0.53, 13.157], [9.825, 4.78, 9.957], [6.019, 7.382, 9.841], [0.947, 2.735, 14.009], [8.34, 2.939, 5.304], [7.462, 1.465, 7.645], [9.449, 2.971, 15.816], [3.83, 0.47, 10.422], [4.389, 4.083, 12.052], [9.155, 3.628, 10.906], [10.14, 9.467, 12.898], [3.541, 6.37, 7.057], [8.438, 3.956, 7.388], [7.68, 10.476, 9.885], [2.795, 9.296, 5.734], [0.792, 1.951, 12.61], [5.598, 9.187, 6.314], [9.199, 8.257, 10.078], [0.24, 7.899, 5.868], [0.296, 8.251, 10.432], [8.15, 2.886, 22.494], [4.045, 2.915, 18.863], [2.613, 6.323, 20.477], [9.295, 2.851, 18.82], [8.149, 9.887, 22.494], [4.311, 1.132, 22.991], [5.776, 4.881, 12.171], [1.646, 6.381, 24.086], [8.194, 1.134, 24.451], [10.678, 6.383, 22.692], [10.677, 2.883, 22.694], [7.924, 2.851, 20.349], [2.941, 4.632, 24.462], [1.646, 2.881, 24.087], [4.059, 4.717, 20.781], [8.748, 9.274, 16.541], [3.412, 2.624, 15.97], [8.193, 4.633, 24.449], [6.901, 2.88, 24.081], [4.07, 8.03, 20.774], [9.563, 4.632, 22.978], [2.727, 2.789, 20.387], [5.327, 4.562, 19.019], [7.897, 9.931, 20.374], [0.5, 1.131, 24.507], [4.013, 1.108, 20.818], [6.575, 9.649, 18.429], [5.754, 1.13, 24.512], [6.758, 1.09, 20.32], [7.07, 9.424, 14.406], [1.647, 9.88, 24.087], [0.499, 4.633, 24.508], [2.9, 6.385, 22.505], [6.74, 4.592, 20.602], [10.658, 4.421, 19.176], [9.258, 4.739, 20.72], [4.446, 4.221, 15.296], [10.676, 9.881, 22.695], [1.549, 4.518, 20.668], [1.545, 8.169, 20.753], [5.424, 9.881, 22.699], [6.9, 6.38, 24.08], [2.941, 1.135, 24.463], [5.753, 8.13, 24.512], [5.291, 8.173, 19.131], [9.564, 1.132, 22.979], [1.047, 6.384, 19.125], [2.898, 2.886, 22.504], [8.151, 6.385, 22.494], [7.723, 6.382, 20.447], [3.543, 6.323, 18.584], [2.941, 8.134, 24.46], [4.313, 8.131, 22.989], [9.248, 8.083, 20.89], [10.569, 8.212, 19.348], [5.753, 4.631, 24.512], [8.193, 8.133, 24.448], [0.527, 4.895, 17.241], [2.698, 9.89, 20.369], [10.628, 1.068, 19.011], [0.499, 8.13, 24.509], [5.424, 2.881, 22.699], [8.542, 5.8, 16.002], [6.9, 9.88, 24.081], [9.564, 8.131, 22.978], [8.821, 6.767, 18.741], [9.272, 1.173, 20.829], [6.705, 8.242, 20.595], [5.425, 6.38, 22.697], [4.311, 4.631, 22.99], [2.898, 9.887, 22.504], [6.671, 3.017, 18.718], [4.98, 10.148, 15.795], [6.95, 1.268, 16.677], [0.226, 0.468, 12.92], [1.505, 1.074, 20.535], [6.041, 7.53, 14.449], [2.53, 10.114, 14.811], [7.741, 3.483, 16.428], [10.609, 7.623, 17.157], [1.315, 2.992, 16.042], [4.025, 9.805, 18.828], [4.589, 8.547, 13.771], [1.307, 9.747, 18.775], [0.527, 1.014, 16.986], [8.658, 9.607, 12.226], [2.742, 5.129, 16.043], [1.354, 2.827, 18.784], [5.337, 1.147, 18.539], [6.698, 7.813, 16.366], [4.972, 6.229, 15.022], [0.905, 9.562, 16.024], [6.988, 9.943, 16.131], [8.638, 7.305, 16.906], [2.009, 6.358, 17.212], [5.621, 4.405, 16.976], [6.225, 6.406, 18.926], [9.326, 9.887, 19.004]]}, "run_times": ["melt and quench of 2 cells with the learned potential PET-MAD, 64 runs (170 atoms): 2,594 to 6,460 s each on 4 vCPUs (AMD EPYC, Intel Xeon).", "r²SCAN relaxation, 128 runs (170 atoms): 470 to 13,228 s each on 16 vCPUs (AMD EPYC, Intel Xeon).", "HSE06 single point, 4 runs (170 atoms): 803 to 1,091 s each on 16 vCPUs (AMD EPYC)."]}